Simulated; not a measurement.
{"formula": "CuAu4Al", "space_group": "Cmmm", "property": "orbital make-up of the electronic states", "method": {"name": "r²SCAN, with Löwdin's projections of the states", "program": "our DFT code", "known_error": "In our tests on 61 crystals, our DFT code and VASP agreed within 0.05 eV on a centre and 1 point on a share nine times in ten, but another choice of orbitals often changes a share by 10 to 60% of itself, and typically moves a centre by 0.1 eV, or by 0.3 for an early metal's d and 0.7 for a metal's p."}, "notes": ["Our DFT code projects the states on free atoms' orbitals, made orthogonal by Löwdin's method, and our own script averages over energy, so counts and shares are approximate.", "A shell's centre is the mean energy of the middle 80% of its filled states, over all its element's atoms, and its marks are the means around their 10% and 90% points. Its count includes its share of the bonds, so a formally empty shell has one too.", "Energies are from the Fermi level, and states are counted down to −12 eV, or −17 for Al 3p. A shell may have gaps between its marks, so its centre is a mean and needn't be a level. Weight in a distant band can pull a mark far out, and the centre too.", "Densities of states are of both spins, and are converged to about 5%, except beside narrow peaks and in dips. Those at the Fermi level are averaged over about 0.1 eV, so beside a steep edge they take in its tail.", "These states are calculated without spin–orbit coupling, which would split Au 5d."], "caution": "Some of these results are doubtful; see the notes after them.", "values": {"filled_shells": {"Cu 3d": {"electrons_per_atom": 9.8, "centre_eV": -2.34, "lower_mark_eV": -4.0, "upper_mark_eV": -1.7}, "Au 5d": {"electrons_per_atom": 9.7, "centre_eV": -4.89, "lower_mark_eV": -6.6, "upper_mark_eV": -2.9}, "Al 3p": {"electrons_per_atom": 2.4, "centre_eV": -4.25, "lower_mark_eV": -7.8, "upper_mark_eV": -0.6}}, "states_at_the_fermi_level_per_eV_per_atom": 0.3, "mean_states_per_eV_per_atom_in_ranges_from_the_fermi_level": {"−1.5 to 0 eV": 0.32, "−0.3 to 0 eV": 0.32, "0 to 0.3 eV": 0.3, "0 to 1.5 eV": 0.29}, "shares_at_the_fermi_level_percent": {"Al 3p": 22, "Au 5d": 21, "Cu 3d": 5, "the rest": 51}, "states_at_the_fermi_level_per_eV_per_atom_of_its_element": {"Cu 3d": 0.094, "Au 5d": 0.098, "Al 3p": 0.41}}, "structure": {"cell": {"a": 4.065, "b": 25.225, "c": 4.01}, "sites": [["Cu", "4i", 0, 0.286, 0], ["Au", "2a", 0, 0, 0], ["Au", "2c", 0.5, 0, 0.5], ["Au", "4i", 0, 0.1324, 0], ["Au", "4j", 0, 0.2135, 0.5], ["Au", "4j", 0, 0.3671, 0.5], ["Al", "4j", 0, 0.0679, 0.5]], "relaxed_in": "r²SCAN", "starting_structure": "a calculated one from the Alexandria database"}, "ground_state": {"method": "r²SCAN", "program": "our DFT code", "energy_above_hull_meV_per_atom": 62, "magnetic_order": "none"}, "notes_on_the_results": {"notes": ["Within 1.5 eV of the Fermi level the density of states, per eV and atom and averaged over about 0.1 eV, is highest (0.39) at the lower end of that range. Within 1.5 eV of the Fermi level it is lowest (0.26) at −0.80 eV.", "The rest of the states lies in shells that aren't named, such as most elements' outer s, or in no orbital, as between the atoms. At the Fermi level it is so large that the named shells are a poor description. Most metals' empty p shells aren't projected on, so their neighbours' counts and shares take in part of that weight."]}, "run_times": {"this_property": ["Our DFT code, r²SCAN single point with density of states (12 atoms, 9×9×9 k-mesh, 16×16×16 k-mesh for the density of states): 80 s on 16 vCPUs (AMD EPYC)."]}}